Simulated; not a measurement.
{"formula": "Sc2WFe3", "space_group": "P6_3/mmc", "property": "magnetic ground state among collinear orders", "method": {"name": "r²SCAN", "program": "dft", "known_error": "On metals of V to Ni other than oxides and halides in our tests, it told rightly whether a magnet has a net moment or is an antiferromagnet in 82 of 96, made strong magnets' net moments 14% too large on average, and gave moments to 13 of 22 that have no magnetic order. Its competing phases and elements may have used any of our builds. Put on one zero, their energies agreed within 0.13 meV per atom in nine of ten, but about one magnetic run in fifty ended in another state."}, "notes": ["The moments are spins alone, and a site's is that within a sphere whose radius is about 0.4 of its atom's shortest bond.", "The values with spin–orbit coupling rest on a further run, with no atom moved and the spins started along c. All the others leave it out.", "r²SCAN puts the magnetic metals Cr, Fe and Co too low in energy beside many of their compounds, so one that has been made can seem unstable, most of all where that element is among its competing phases.", "Plain r²SCAN's moments in the antiferromagnetic metals that we tested were about right where the measured ones are large, but 1 to 2 μB too high where those are about 2 μB or less. Plain r²SCAN also gives moments, small or large, to many metals that have no magnetic order."], "caution": "Some of these results are doubtful; see the notes after them.", "structure": {"cell": {"a": 5.118, "c": 8.109}, "sites": [["Sc", "4f", "1/3", "2/3", 0.0611], ["W", "2a", 0, 0, 0], ["Fe", "6h", 0.8278, 0.6556, 0.25]], "relaxed_in": "r²SCAN", "starting_structure": "a calculated one from the Alexandria database"}, "values": {"magnetic_order": "antiferromagnetic", "kind_of_order_is_decided_in_this_method": true, "net_moment_μB_per_formula_unit": 0.0, "site_moments_μB": {"Sc": [0.11, -0.11], "Fe": [2.27, -2.27]}, "with_spin_orbit": {"sizes_of_spin_moments_μB": {"Fe": 2.27}}, "without_it_on_the_same_k_points": {"sizes_of_spin_moments_μB": {"Fe": 2.27}}, "list_of_orders": [{"order": "the ground state's order (spins opposed in none of the Fe–Fe pairs at 2.45 Å, none at 2.64 Å and all at 4.34 Å)", "energy_meV_per_magnetic_atom": -35}, {"order": "spins opposed in none of the Fe–Fe pairs at 2.45 Å, none at 2.64 Å and half at 4.34 Å", "energy_meV_per_magnetic_atom": -19.3}, {"order": "parallel spins on Fe with W opposed", "energy_meV_per_magnetic_atom": 0}, {"order": "spins opposed in 2/3 of the Fe–Fe pairs at 2.45 Å, none at 2.64 Å and all at 4.34 Å", "energy_meV_per_magnetic_atom": 46}]}, "ground_state": {"method": "r²SCAN", "program": "dft", "energy_above_hull_meV_per_atom": 102}, "notes_on_the_results": {"notes": ["By their coarse meshes of k-points, the list's energies can be several meV off.", "Spins are parallel out to 2.64 Å, and opposed in all of the Fe–Fe pairs at 4.33 Å and in none at 4.43 Å. The spins form alternating (001) layers, 4.1 Å apart.", "This is the lowest state found from 20 collinear starts. The list's distances and energies, per Fe, are from rougher runs with fewer k-points, on the structure relaxed from parallel spins. With the two compared states relaxed and with the full k-points, this state lies 41 meV per Fe below the state whose large Fe spins are parallel. The list leaves out further states, from +62 up."]}}